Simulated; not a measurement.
{"material": "amorphous Be₂Nb₂O₇ on 4H-SiC", "family": "amorphous insulators on GaN and silicon carbide", "design": {"channel": "4H-SiC", "host": "Nb", "guest": "Be", "share": 0.5, "nitrogen": 0}, "what": "one cell of amorphous Be₂Nb₂O₇", "formula": "Be20Nb20O70", "method": "Quenched from the melt with the learned potential PET-MAD, which also gave the vibrations, and relaxed with its cell in r²SCAN (our DFT code). The gap with vibrations is from one snapshot, so its difference from the gap at rest is noisy. A gap is at Γ. It passes over one filled level for every 20 anions, and up to as many empty ones that are spread over fewer than ten atoms. Our DFT code is version 0.2.0, and VASP is version 6.6.1, in our patched build r10. PET-MAD gives forces in two ways, as the gradient of its energy and by a quicker direct prediction, which needn't agree with it. This cell was quenched with the gradient, and the glasses in the method's own check against measurements with the direct forces. The optical permittivity is from r²SCAN in VASP.", "check_against_measurements": {"summary": "Barriers for holes were compared with 18 photoemission values from three groups, mostly of simple oxides on GaN. A change of insulator within one group's values was 0.63 eV off, against 1.03 eV for predicting no change, but among the metal oxides alone it was hardly better than predicting no change. Barriers for electrons failed the same check (1.6 eV off, no better than no change), and oxynitrides, the interface's own dipole and the other properties are unchecked.", "properties": {"barrier for holes": {"bar": "missed, with an error in a change of 0.63 eV, where 0.5 was allowed and predicting no change gives 1.03", "least_change_taken_as_resolved": "0.65 eV"}}, "failed": {"barrier for electrons": "an error in a change of 1.63 eV, against a bar of 0.50 and 1.60 for predicting no change"}}, "known_limit": "Against 12 measured cases on GaN and SiC, ten of this method's conduction edges were within about 0.8 eV, as often high as low. MgO's was about 3 eV too low, and that of an oxide of Al and Ti 1.5 eV too high. So a change in the barrier for electrons between insulators was no better than predicting none.", "caveats": ["By our own rule, a cell is partly crystallised if its cations' strongest Bragg peak is over half a perfect crystal's. Glassy ones have 0.15 to 0.4 of it, and some lie between.", "The hybrid's gaps of these glasses can miss those of real films by about 2 eV either way. Silica's is 9.9 eV against a measured 8.9 (Afanas'ev and Stesmans, 2000), and MgO's barriers on GaN are 2.3 eV for holes and 0.1 for electrons, against a measured 1.2 and 2.8 (Supardan and colleagues, 2019)."], "quench_ps": 13.8, "partly_crystallised": false, "density_g_cm3": 3.372, "optical_permittivity_zz": 3.207, "gap_ev": {"r2scan": 3.679, "hse06": 4.767, "dielectric_dependent_pbe0": 6.122, "dielectric_dependent_pbe0_with_vibrations": 5.675}, "cations": {"Be": {"anions_around": 3.6, "median_bond_angstrom": 1.604}, "Nb": {"anions_around": 5.4, "median_bond_angstrom": 1.965}}, "largest_force_left_ev_angstrom": 0.045, "structure_from_learned_potential": {"lattice_angstrom": [[11.627, 0.0, 0.0], [0.0, 11.627, 0.0], [0.0, 0.0, 11.627]], "sites_fractional": [["Nb", 0.157, 0.8322, 0.0636], ["O", 0.7365, 0.4639, 0.7179], ["O", 0.7192, 0.104, 0.617], ["Nb", 0.7233, 0.6548, 0.1956], ["Be", 0.184, 0.6062, 0.8767], ["Nb", 0.9225, 0.8899, 0.2565], ["O", 0.079, 0.363, 0.6954], ["Be", 0.1314, 0.8852, 0.4535], ["Be", 0.3018, 0.5082, 0.3097], ["O", 0.1242, 0.4844, 0.8845], ["Be", 0.2782, 0.7638, 0.324], ["O", 0.813, 0.5144, 0.2017], ["O", 0.1192, 0.5827, 0.5381], ["Be", 0.2673, 0.9214, 0.8433], ["Be", 0.9658, 0.8617, 0.5209], ["Be", 0.061, 0.473, 0.7722], ["O", 0.9659, 0.0458, 0.2495], ["O", 0.1602, 0.0141, 0.4329], ["Be", 0.081, 0.7678, 0.8346], ["O", 0.297, 0.8574, 0.9721], ["O", 0.4215, 0.6957, 0.0705], ["O", 0.2382, 0.4426, 0.4039], ["O", 0.264, 0.0576, 0.8628], ["Nb", 0.939, 0.4239, 0.1593], ["O", 0.2767, 0.4622, 0.6473], ["O", 0.4246, 0.3907, 0.8272], ["Be", 0.4389, 0.9452, 0.3762], ["O", 0.2074, 0.7823, 0.2], ["O", 0.7056, 0.091, 0.8749], ["O", 0.9473, 0.5306, 0.7289], ["O", 0.6122, 0.7933, 0.2427], ["O", 0.5578, 0.9498, 0.7083], ["O", 0.4323, 0.9067, 0.5089], ["O", 0.7659, 0.6884, 0.7612], ["Nb", 0.6212, 0.1009, 0.7558], ["Nb", 0.1007, 0.0779, 0.9093], ["O", 0.954, 0.3997, 0.0092], ["O", 0.5323, 0.4856, 0.6437], ["O", 0.3468, 0.1966, 0.0236], ["O", 0.2027, 0.2475, 0.5152], ["Be", 0.8195, 0.8096, 0.7808], ["O", 0.8138, 0.159, 0.4206], ["O", 0.9266, 0.9851, 0.5671], ["O", 0.5149, 0.6634, 0.7756], ["Nb", 0.1524, 0.4135, 0.5342], ["Nb", 0.4721, 0.8344, 0.6379], ["O", 0.1293, 0.8999, 0.8214], ["O", 0.3513, 0.691, 0.6138], ["Nb", 0.83, 0.1417, 0.2718], ["O", 0.7318, 0.9049, 0.494], ["Be", 0.0876, 0.371, 0.9552], ["O", 0.3018, 0.4499, 0.1892], ["O", 0.0695, 0.5047, 0.1997], ["Be", 0.7877, 0.9867, 0.5971], ["O", 0.1689, 0.3526, 0.0664], ["O", 0.2056, 0.1937, 0.2475], ["Nb", 0.3924, 0.5181, 0.7419], ["O", 0.8162, 0.7444, 0.3143], ["O", 0.0888, 0.8543, 0.5943], ["O", 0.9102, 0.2761, 0.224], ["O", 0.148, 0.6795, 0.752], ["O", 0.7503, 0.3293, 0.5628], ["O", 0.5942, 0.2158, 0.4511], ["Be", 0.4893, 0.2805, 0.7973], ["O", 0.5524, 0.8367, 0.9369], ["O", 0.1292, 0.9998, 0.0503], ["O", 0.9498, 0.7713, 0.7965], ["O", 0.4676, 0.155, 0.8317], ["O", 0.7699, 0.9675, 0.2383], ["Be", 0.7213, 0.2013, 0.521], ["Nb", 0.1928, 0.7083, 0.5948], ["Nb", 0.8865, 0.3895, 0.6407], ["Nb", 0.4306, 0.7593, 0.9086], ["O", 0.5754, 0.5846, 0.2218], ["O", 0.8906, 0.7519, 0.5498], ["Be", 0.3641, 0.1321, 0.9062], ["Nb", 0.9874, 0.9596, 0.72], ["O", 0.217, 0.7856, 0.4399], ["Be", 0.6549, 0.3686, 0.6558], ["O", 0.3641, 0.8508, 0.7732], ["Be", 0.6472, 0.9202, 0.2626], ["O", 0.4363, 0.2669, 0.2428], ["O", 0.3232, 0.6062, 0.865], ["O", 0.9879, 0.831, 0.1294], ["Be", 0.0356, 0.2415, 0.7545], ["Nb", 0.5415, 0.1647, 0.3181], ["O", 0.0077, 0.8592, 0.3895], ["Be", 0.8978, 0.6489, 0.7581], ["O", 0.6746, 0.1797, 0.2236], ["O", 0.3945, 0.8419, 0.2962], ["O", 0.5949, 0.2714, 0.7201], ["O", 0.7267, 0.5916, 0.528], ["O", 0.0672, 0.1034, 0.7232], ["O", 0.1205, 0.7105, 0.96], ["O", 0.6011, 0.7442, 0.5803], ["Nb", 0.7552, 0.7506, 0.4765], ["O", 0.8143, 0.9262, 0.7255], ["O", 0.9894, 0.3961, 0.5039], ["O", 0.078, 0.2403, 0.894], ["Nb", 0.2351, 0.1419, 0.4009], ["Nb", 0.4634, 0.7075, 0.2201], ["Be", 0.1784, 0.4619, 0.1421], ["O", 0.3849, 0.0872, 0.3857], ["O", 0.5551, 0.9976, 0.3152], ["O", 0.7457, 0.7002, 0.0579], ["Nb", 0.6502, 0.5995, 0.6748], ["O", 0.9568, 0.0138, 0.8813], ["O", 0.9002, 0.2645, 0.7297], ["O", 0.3454, 0.6344, 0.3117], ["Nb", 0.3, 0.2796, 0.1458]]}, "structure_after_r2scan": {"lattice_angstrom": [[11.807, 0.092, 0.178], [0.092, 11.408, -0.026], [0.178, -0.026, 11.551]], "sites_fractional": [["Nb", 0.1558, 0.8341, 0.0663], ["O", 0.7331, 0.4615, 0.7356], ["O", 0.7195, 0.1054, 0.6169], ["Nb", 0.7237, 0.6521, 0.1934], ["Be", 0.1854, 0.6071, 0.8736], ["Nb", 0.9218, 0.8829, 0.2619], ["O", 0.0802, 0.3656, 0.6932], ["Be", 0.1299, 0.882, 0.4516], ["Be", 0.3009, 0.5085, 0.3054], ["O", 0.1239, 0.4868, 0.8792], ["Be", 0.2827, 0.7665, 0.3211], ["O", 0.8143, 0.5115, 0.2085], ["O", 0.1192, 0.5842, 0.5392], ["Be", 0.2631, 0.9228, 0.8399], ["Be", 0.9681, 0.8565, 0.5249], ["Be", 0.0576, 0.4769, 0.7702], ["O", 0.9649, 0.0396, 0.2569], ["O", 0.1577, 0.0104, 0.4223], ["Be", 0.0789, 0.7699, 0.8379], ["O", 0.2933, 0.8614, 0.9699], ["O", 0.423, 0.6946, 0.0671], ["O", 0.2371, 0.4396, 0.3984], ["O", 0.2575, 0.0612, 0.8587], ["Nb", 0.9428, 0.4246, 0.1606], ["O", 0.2792, 0.4607, 0.6391], ["O", 0.4149, 0.3862, 0.8197], ["Be", 0.441, 0.9463, 0.3765], ["O", 0.2101, 0.7861, 0.2014], ["O", 0.6948, 0.0885, 0.8811], ["O", 0.9435, 0.5343, 0.7283], ["O", 0.6133, 0.7923, 0.2393], ["O", 0.5643, 0.9402, 0.7047], ["O", 0.4366, 0.9008, 0.5077], ["O", 0.7653, 0.6974, 0.7682], ["Nb", 0.6202, 0.0965, 0.7576], ["Nb", 0.0964, 0.0805, 0.9097], ["O", 0.9574, 0.4098, 0.0084], ["O", 0.5413, 0.4824, 0.6476], ["O", 0.3482, 0.1941, 0.0198], ["O", 0.1982, 0.2434, 0.5153], ["Be", 0.8194, 0.8182, 0.7936], ["O", 0.8099, 0.1655, 0.4179], ["O", 0.9282, 0.9851, 0.5682], ["O", 0.5145, 0.6693, 0.7741], ["Nb", 0.1497, 0.4113, 0.5313], ["Nb", 0.4761, 0.8286, 0.637], ["O", 0.1272, 0.9025, 0.8227], ["O", 0.354, 0.6834, 0.6126], ["Nb", 0.8283, 0.14, 0.269], ["O", 0.7403, 0.8992, 0.5021], ["Be", 0.0889, 0.375, 0.9537], ["O", 0.2994, 0.4555, 0.1815], ["O", 0.0691, 0.5059, 0.2042], ["Be", 0.7913, 0.9874, 0.6004], ["O", 0.1691, 0.3531, 0.0637], ["O", 0.2074, 0.1959, 0.2451], ["Nb", 0.3908, 0.5167, 0.7323], ["O", 0.8146, 0.7384, 0.3172], ["O", 0.0893, 0.8539, 0.5947], ["O", 0.9122, 0.2696, 0.2134], ["O", 0.1472, 0.682, 0.7519], ["O", 0.747, 0.3352, 0.5663], ["O", 0.5914, 0.2198, 0.4534], ["Be", 0.4839, 0.2753, 0.7938], ["O", 0.5431, 0.8468, 0.934], ["O", 0.1228, 0.0033, 0.0519], ["O", 0.9492, 0.7765, 0.8019], ["O", 0.4617, 0.1461, 0.8229], ["O", 0.7715, 0.9639, 0.2436], ["Be", 0.7175, 0.2055, 0.5218], ["Nb", 0.1973, 0.7071, 0.5941], ["Nb", 0.8818, 0.3939, 0.6385], ["Nb", 0.4276, 0.7632, 0.9079], ["O", 0.577, 0.5806, 0.2144], ["O", 0.8961, 0.7464, 0.5597], ["Be", 0.3586, 0.1301, 0.9006], ["Nb", 0.9863, 0.9623, 0.7214], ["O", 0.2216, 0.7851, 0.4401], ["Be", 0.6491, 0.3732, 0.663], ["O", 0.3619, 0.854, 0.7679], ["Be", 0.6496, 0.9191, 0.2644], ["O", 0.433, 0.2669, 0.2416], ["O", 0.3225, 0.6072, 0.859], ["O", 0.9892, 0.8262, 0.1312], ["Be", 0.0341, 0.2453, 0.752], ["Nb", 0.5407, 0.1683, 0.3197], ["O", 0.0087, 0.8495, 0.392], ["Be", 0.897, 0.6574, 0.7544], ["O", 0.6737, 0.1808, 0.2256], ["O", 0.3973, 0.8448, 0.2924], ["O", 0.5958, 0.2701, 0.7268], ["O", 0.7492, 0.5821, 0.5481], ["O", 0.0657, 0.1053, 0.7204], ["O", 0.1218, 0.7116, 0.9615], ["O", 0.6052, 0.7309, 0.5739], ["Nb", 0.7641, 0.7423, 0.4841], ["O", 0.8154, 0.9337, 0.7322], ["O", 0.9887, 0.3978, 0.5022], ["O", 0.0733, 0.2448, 0.8915], ["Nb", 0.2347, 0.1393, 0.3968], ["Nb", 0.4668, 0.7061, 0.2166], ["Be", 0.1764, 0.4641, 0.1404], ["O", 0.3842, 0.086, 0.3876], ["O", 0.5578, 0.9979, 0.3189], ["O", 0.7536, 0.6965, 0.0551], ["Nb", 0.6563, 0.5998, 0.6879], ["O", 0.9538, 0.0188, 0.884], ["O", 0.9002, 0.2672, 0.7265], ["O", 0.3499, 0.6337, 0.3106], ["Nb", 0.3019, 0.282, 0.1425]]}, "run_times": ["r²SCAN and HSE06 on the channel's crystal in our DFT code (8 atoms): 8 s on 16 vCPUs (Intel Xeon).", "melt and quench of the insulator on the channel with PET-MAD, 10 runs (290 atoms): 595 to 2,209 s each on 16 vCPUs (AMD EPYC, Intel Xeon).", "r²SCAN relaxation of the stack in our DFT code, 10 runs (386 atoms): 203 to 293 s each on 16 vCPUs (Intel Xeon).", "melt, quench and vibrations of the glass with PET-MAD, on its energy's gradient, 6 runs (110 atoms): 6,662 to 7,071 s each on 4 vCPUs (AMD EPYC).", "r²SCAN relaxation of the glass in our DFT code, 6 runs (110 atoms): 147 to 1,696 s each on 16 vCPUs (AMD EPYC, Intel Xeon).", "levels of the glass in our DFT code, once with HSE06 and twice with dielectric-dependent PBE0, 6 runs (110 atoms): 192 to 618 s each on 16 vCPUs (AMD EPYC)."]}